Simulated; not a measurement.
{"step": "CH3CH* → CH2CH* + H*", "face": "C49-TiSi₂(021)", "about": "Part of a network of reactions for the thermal atomic layer deposition of TiSi2 on itself. The slab was cut from the crystal at rev-vdW-DF2's lattice (a = 3.537, b = 13.585, c = 3.572 Å), and is 8.6 Å thick, with its lowest 56% of atoms held and Si outermost. In rev-vdW-DF2 it had the lowest surface energy, by only 0.1%, of 34 endings of 9 low-index faces that aren't polar, each in its smallest cell, at chemical potentials midway between those of the film's equilibria with its two neighbouring solids. In rev-vdW-DF2's tests of this slab with Cl, CO and an adatom, a finer k-mesh than the energies' moved an energy of adsorption by up to 0.010 eV (0.7%), a wider cell (where the site was the same) by 0.01 eV (0.8%), and more held layers by 0.04 eV (3.3%), where the percentages are of those energies' mean size. By rev-vdW-DF2's static energies this ending would take up more Si even at the film's Si-poor limit, so a lone fragment here binds to a face that would probably be partly covered. The solid TiSi2 of a cycle's reactions is the usual form, against which this one's static energy is -0.015 eV an atom in rev-vdW-DF2. The film is taken to be this form of the crystal, though it may grow in another, or be amorphous.", "method": "Plane-wave PAW DFT in our DFT code. rev-vdW-DF2 made the structures and vibrations, from starts that learned potentials proposed, and r²SCAN+rVV10, optB88-vdW and RPBE are single points on those structures. optB88-vdW is close kin to rev-vdW-DF2, so their agreement shows little, and RPBE has no dispersion, so it binds large fragments too weakly. A star marks what is adsorbed. Each fragment is alone in its cell on a clean face, where a film that grows is crowded and rough. Energies are electronic, with no zero-point energy unless they say so. The slab is Ti30Si60, with its lowest 50 atoms held, in a cell of 1.36 nm² by 25 Å, with a dipole correction. Its k-mesh is 2×2 shifted for structures and 3×3 for energies, which are extrapolated from a Gaussian smearing of 0.2 eV. Each energy had a search for lower electronic states. rev-vdW-DF2's also tested for a magnet, and the other methods have spin only where it found one. Wavenumbers are with the slab held still, so by the reduced mass the stretch of a bond to one of its atoms is too low, by up to about half where that atom is much the lighter. Reactants and products are each at their lowest found, and apart, from runs that aren't among those timed here. Atoms count as bonded within 1.22 times the sum of their covalent radii plus 0.1 Å, and hollows of different stacking aren't told apart.", "search": "The learned potential PET-MAD began 18 scans and 40 guesses with the bonds half made, and refined the lowest, which it also tried at 24 other places. Another learned potential climbed from 32 copies of the lowest tops. DFT tried 2 of the lowest paths, and a lower one may exist. Moves between sites and conformers are taken to be faster than the step. One calculator jumped between all these structures, which is the likely cause of any warning on its trajectory's energy.", "known_errors": ["Against 15 barriers of small molecules on Ru, Rh, Ir and NiAl, derived from measurements (three are those of functionals that match molecular beams, one of them RPBE), the mean absolute error was 0.41 eV (46% of the mean size) in rev-vdW-DF2, 0.50 (55%) in r²SCAN+rVV10, 0.35 (39%) in optB88-vdW and 0.16 (18%) in RPBE. On average rev-vdW-DF2 put the 7 from the gas 0.56 eV (77%) too low, the 5 splittings on the surface 0.29 eV (31%) too low and the 3 recombinations 0.28 eV (22%) too high. In rev-vdW-DF2, 29 differences between them of over 0.2 eV (0.87 on average) were 58% off, and 86% had the right sign. So rev-vdW-DF2 missed our pass mark (0.2 eV and 25%, with differences under 50% off and 85% right in sign). RPBE met it. Trends between faces are barely tested. No measured case had a halogen, a precursor or a large ligand, or was on Mo or a silicide.", "A random 162 steps were searched again on PET-MAD alone, about three times as hard and from another seed. In rev-vdW-DF2 its top was over 0.1 eV lower (about 14% of a typical barrier) in 24, and that much higher in 11. Only 10 of the lower ones were converged saddles that lead to the products, and those were at most 0.5 eV lower.", "As a test of the program alone, VASP made r²SCAN+rVV10 single points on the same structures for 1099 steps of smaller fragments without spin. Its barriers differed from our DFT code's by a mean 0.004 eV (0.6% of their mean size), and by at most 0.03."], "outcome": "The top is a saddle that was converged on DFT's forces, with a negative curvature along its mode. DFT relaxations from its two sides gave the structures before and after it. Those could stop at 0.05 eV/Å, so either may be a shelf and no true minimum.", "top_above_the_reactants_eV": {"rev-vdW-DF2": 0.58, "r²SCAN+rVV10": 0.6, "optB88-vdW": 0.64, "RPBE": 0.77, "range": "0.19 eV, 29% of their mean size (0.06 eV without RPBE)"}, "reaction_energy_eV": {"rev-vdW-DF2": -0.17, "r²SCAN+rVV10": -0.23, "optB88-vdW": -0.13, "RPBE": 0.0, "range": "0.23 eV, 174% of their mean size (0.10 eV without RPBE)", "signs": "too near zero to tell"}, "rates": {"about": "By transition-state theory, at kT/h over the highest in free energy of the top and the two sides, with no tunnelling, diffusion or count of equivalent paths. Where two fragments meet, a constant is per site, and is to be multiplied by both coverages. The adsorbate's atoms vibrate harmonically on a rigid slab, with imaginary modes and those under 50 cm⁻¹ raised to that, which understates the entropy of what is loosely bound.", "°C": [200, 300, 400], "forward": {"rev-vdW-DF2_zero_point_change_to_the_top_eV": -0.13, "rev-vdW-DF2_prefactor_over_the_top_at_300_°C_per_s": "2.2e+12", "log10_rate_constant_per_s": {"rev-vdW-DF2": [7.6, 8.4, 9.0], "r²SCAN+rVV10": [7.3, 8.2, 8.9], "optB88-vdW": [6.9, 7.9, 8.6], "RPBE": [5.6, 6.8, 7.6], "range": [2.0, 1.6, 1.4], "range_without_RPBE": [0.7, 0.5, 0.4]}}, "backward": {"rev-vdW-DF2_zero_point_change_to_the_top_eV": -0.04, "rev-vdW-DF2_prefactor_over_the_top_at_300_°C_per_s": "4.9e+12", "log10_rate_constant_per_s": {"rev-vdW-DF2": [5.1, 6.5, 7.4], "r²SCAN+rVV10": [4.3, 5.8, 6.8], "optB88-vdW": [4.9, 6.3, 7.2], "RPBE": [4.9, 6.3, 7.3], "range": [0.8, 0.7, 0.6], "range_without_RPBE": [0.8, 0.7, 0.6]}}}, "in_rev-vdW-DF2": {"apart": {"CH3CH*": "C to 1 Si and 1 Ti", "CH2CH*": "C to 1 Si and 1 Ti; C to 1 Ti", "H*": "H to 1 Si"}, "along_the_path": {"before": {"eV_against_the_top_on_the_structures_mesh": -0.59, "parting_C3–H6_Å": 1.1, "bonded": "C to 1 Si and 1 Ti"}, "top": {"eV_against_the_top_on_the_structures_mesh": 0.0, "parting_C3–H6_Å": 1.61, "bonded": "C to 1 Si and 1 Ti; C to 1 Ti; H to 1 Si and 1 Ti"}, "after": {"eV_against_the_top_on_the_structures_mesh": -0.2, "parting_C3–H6_Å": 2.4, "bonded": "C to 1 Si and 1 Ti; H to 1 Si and 1 Ti"}}, "at_the_top": {"bonds_to_the_slab_Å": {"C1–Si(s)": [1.84], "C1–Ti(s)": [2.39], "C3–Ti(s)": [2.58], "H6–Si(s)": [1.71], "H6–Ti(s)": [1.94]}, "own_bonds_Å": {"C1–H2": 1.1, "C1–C3": 1.4, "C3–H4": 1.1, "C3–H5": 1.1}, "bader_charge_e": -1.27, "bader_charges_e": {"C1": -0.91, "H2": 0.05, "C3": -0.12, "H4": 0.05, "H5": 0.05, "H6": -0.4}, "work_function_eV": {"clean": 4.95, "with_it": 4.63}, "d_band_centre_of_the_bonded_atoms_when_clean_eV": 1.01, "largest_move_of_a_slab_atom_Å": 0.32, "wavenumbers_cm-1": "514i 134 284 296 381 516 550 727 913 1002 1093 1219 1232 1333 1455 2974 3008 3066", "structure_Å": "C1 0.00 0.00 0.91; H2 0.89 -0.57 1.20; C3 -0.21 1.24 1.52; H4 0.46 1.55 2.33; H5 -1.21 1.67 1.53; H6 0.16 2.51 0.58; Ti(s) 0.76 1.39 -0.88; Si(s) -1.06 -0.77 -0.39; Si(s) 0.75 4.01 0.02"}}, "run_times": ["a search for a fragment's poses with the learned potential PET-MAD (96 atoms): 317 s on 16 vCPUs (Intel Xeon).", "a search for a step's saddles with the learned potential PET-MAD (96 atoms): 1,036 s on 16 vCPUs (Intel Xeon).", "rev-vdW-DF2 search for a saddle and its ends in our DFT code, with the learned potential PET-MAD choosing the steps (96 atoms): 1,160 s on 16 vCPUs (Intel Xeon).", "rev-vdW-DF2 relaxation of a slab in our DFT code (90 atoms): 52 s on 16 vCPUs (Intel Xeon).", "rev-vdW-DF2 single point on a slab in our DFT code, with a search for lower electronic states, 3 runs (90 to 96 atoms): 31 to 283 s each on 16 vCPUs (AMD EPYC, Intel Xeon).", "r²SCAN+rVV10 single point on a slab in our DFT code, with a search for lower electronic states, 2 runs (90 to 96 atoms): 119 to 133 s each on 16 vCPUs (AMD EPYC).", "optB88-vdW single point on a slab in our DFT code, with a search for lower electronic states, 2 runs (90 to 96 atoms): 33 to 115 s each on 16 vCPUs (AMD EPYC, Intel Xeon).", "RPBE single point on a slab in our DFT code, with a search for lower electronic states, 2 runs (90 to 96 atoms): 44 to 132 s each on 16 vCPUs (AMD EPYC, Intel Xeon).", "searches for saddles and their ends with a learned potential, and not DFT (96 atoms): 16 s on one shared H100.", "rev-vdW-DF2 force constants of an adsorbate by finite differences in our DFT code (96 atoms): 572 s on 16 vCPUs (AMD EPYC)."]}